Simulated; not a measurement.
{"defect": "a vacancy of O", "passivant": "F", "place": "2.0 Å into the amorphous Al₂O₃ from interface 2, amorphous InGaZnO₄ over amorphous Al₂O₃", "stack": "amorphous Al₂O₃ on amorphous InGaZnO₄", "series": ["the passivants of one O vacancy (at O73, a vacancy of O) in a stack of amorphous Al₂O₃ on amorphous InGaZnO₄, by the passivant", "F at the O vacancy of amorphous Al₂O₃ in a stack of amorphous Al₂O₃ on amorphous InGaZnO₄, by its depth at interface 2, amorphous InGaZnO₄ over amorphous Al₂O₃"], "model": "The clean cell has 270 atoms and is 11.0 × 11.0 Å in the plane. It repeats 14 Å of amorphous InGaZnO₄ and 11 Å of amorphous Al₂O₃, with no vacuum. The periodic stack has 14 Å of amorphous InGaZnO₄ and 11 Å of amorphous Al₂O₃, with two abrupt interfaces and no hydrogen. Both glasses were melted and quenched together, with walls to keep their cations from mixing, on the learned potential NEP89, and then annealed on the learned potential PET-MAD, while a restraint kept the layers from polarising along the normal. This one was chosen from 8 that r²SCAN relaxed, by their energies, gaps, built-in fields and odd coordinations. r²SCAN aged it by keeping whichever of 630 local disturbances lowered it, and relaxed its atoms and its period at a fixed area. The disorder of so small a cell leaves a built-in field of about 0.4 V/nm in the amorphous InGaZnO₄, in r²SCAN. It is one model of many possible local structures.", "method": "Plane-wave PAW DFT in our DFT code, with waves that fade out about a cutoff of 510 eV and end at 561, the one k-point (¼, ¼, ¼) and 0.01 eV of Gaussian smearing. The meta-GGA r²SCAN and the screened hybrid HSE06 each relaxed all the atoms, at a fixed lattice. The learned potential PET-MAD, which knows no charge, relaxed 44 starts of the bare defect and 48 with the passivant, and proposed their forms. Rough neutral single points, and then the relaxed states' orbitals, suggested which charges could be stable with the Fermi level between about 0.0 and 4.2 eV on HSE06's scale below. No charge past ±4 was tried, nor past ±2 in a cell that differs from the clean one only by an O atom or an added H. r²SCAN relaxed the likeliest forms, and any that were built by rule, with the charge +2, +1 or 0 when bare and +1, 0 or −1 with the passivant. In each charge that the bare defect or the passivated one held, it also relaxed any new form among the lowest two that another learned potential found from those forms and 32 or more distortions. For the bare and the passivated defect that search had two rounds, whose starts and forms are counted together, repeats included. The second had more and other distortions, and handed up to twice as many forms to r²SCAN. HSE06 relaxed the lowest of them, and further starts. Each charge's lowest state was then solved again with a free spin and a search for lower electronic states. A charge counts only if it stays at the defect, and its periodic images are removed by this study's own solution of Komsa and Pasquarello's model for layered dielectrics. The single points are only of the charges that HSE06 holds. So small a cell can't show a shallow level. A layer's band edges are calculated apart, in the same functional on a k-mesh, and lined up by the potential at its inner atoms. They are the bulk material's, and lack a thin layer's confinement, though a monolayer's are those of the lone sheet. A crystal's have r²SCAN's shift from spin–orbit coupling, which nothing else has, and a glass's lie in the tails of its bands. No energy has vibrations or temperature.", "known_errors": "Against 10 measured activation energies of H₂'s reaction with dangling bonds and of the H's loss, with zero-point terms, HSE06 was 0.35 eV off on average (16% of their size). That missed our marks, but beat predicting no change between like cases. The others' mean misses were: HISS 0.36 eV (17%), r²SCAN 0.39 eV (18%). At the Si and Ge of a channel, its barriers counted from H₂ in the gas were on average 0.33 eV too low (21%), and its energies to free an H atom 0.48 eV too high (18%). Some of the measured barriers count from H₂ dissolved in the oxide, which could move that first error by 0.1 eV (6%) either way. Those are all in Si, SiGe, SiC or SiO₂, and no other material's, passivant's or step's energy was checked. r²SCAN's anharmonic X–H stretches were on average 2.6% from 12 measured ones, some of them on free surfaces. That failed our check, as it did no better between like cases than predicting no change. Against 10 measured levels of dangling bonds at Si and SiC under SiO₂, HSE06 was 0.58 eV off on average (28% of the gap). That failed our check, as it did no better between like cases than predicting no change. On Si its +1/0 levels were on average 0.31 eV too low (28%), and its 0/−1 levels 0.13 eV too high (12%). On SiC those of a C adatom over a second-layer C, which may not be the measured centre, were 2.01 eV too high (62%). Against 46 measured levels of main-group defects in bulk crystals, placed in the middle of such stacks' channels, HSE06 gave a value for 43, and was 0.13 eV off on average (7% of the gap). That missed our marks, but beat predicting no change between like cases. Against 24 measured levels of transition metals placed likewise, HSE06 was 0.18 eV off on average (13% of the gap). That passed our check. Against 9 measured levels in insulators, which are less surely assigned, HSE06 gave a value for 7, and was 0.54 eV off on average (8% of the insulator's calculated gap), mostly too low. That missed our marks, but beat predicting no change between like cases. Against 36 measured valence offsets at insulators, HSE06 was 0.73 eV off on average (36% of their size), mostly too low. That missed our marks, but beat predicting no change between like cases. HSE06's isotropic hyperfine couplings were a median of 22% from 9 measured ones. That missed our marks, but beat predicting no change between like cases. This stack's HSE06 barrier for holes from amorphous InGaZnO₄ into amorphous Al₂O₃, as a mean over its interfaces, is 1.21 eV (127%) under one laboratory's measurement, and has the opposite sign, so which side's band edge is the higher is probably wrong here. A 4×4 k-mesh moved r²SCAN's formation energies of seven defects by up to 0.03 eV (about 1%) in a stack on Si that is 12 Å wide, and a Si vacancy's by 0.18 eV (about 5%) in one of 11 Å. The search for forms had one round unless the method says two, and it can miss a lower one, above all in a glass. After one round, a harder search put some charge over 0.1 eV lower in r²SCAN in 18 of 70 random defects, by 0.55 eV on average (19% of those formation energies) and up to 1.3. After two, a third round did so in 8 of 50 others, by 0.47 eV on average (23% of those formation energies) and up to 1.0. A state with fewer than two unpaired electrons had our DFT code's light search for lower electronic states, and its standard one lowered none of 180 such states. In 139 defects, VASP's r²SCAN levels on the same structures differed by 0.02 eV on average (0.8% of the first layer's HSE06 gap). In 73 cases drawn at random, a wider search from another seed found a passivated form over 0.1 eV lower in r²SCAN for 21, by up to 3.44 eV (74% of its binding energy). In 69 cases, VASP's r²SCAN binding energy on the same structures differed by 0.03 eV on average (0.5%).", "notes": ["The lone interstitial: In HSE06's charge −1 it brings the new bonds In21–O72, In39–O117, Al150–F271, Al154–O199, Al162–O239 and Al183–F271.", "In HSE06 the valence band of amorphous Al₂O₃ reaches into the gap of amorphous InGaZnO₄, to 0.20 eV, so a level or a Fermi level under that lies in that band.", "Bare: No vacancy was annealed. An ionic glass can close up around an ionised one, so charge +2 may reach lower forms, which would raise its levels. In two bulk cells of amorphous IGZO, anneals gained 0.5 to 0.9 eV, though much of that may have been the glass's own ageing.", "Bare: The defect may have further levels in its own layer's wider gap, since a charge whose orbital lies in the bands of amorphous InGaZnO₄ can't be kept on it here.", "Bare: At a level outside the gap of amorphous InGaZnO₄, one of the two charges would in time give its carrier to those bands. It stays at the defect here, since this thin cell's gap is wider or its own atoms hold it.", "With the passivant: None of the other charges that were tried gave HSE06 a deep level in that range. This cell can't show a shallow level.", "With the passivant: The defect may have further levels in its own layer's wider gap, since a charge whose orbital lies in the bands of amorphous InGaZnO₄ can't be kept on it here.", "Bare: In a separate study, in a cell of twice the area, charge +1 didn't stay at the defect or gave no result, so it may be bound only by the small cell.", "Bare: In HSE06's charge +2 the atoms that have moved or rebonded reach nearly or right across the cell, so that form may need its own periodic images. "], "conventions": "Edges, levels and orbitals count from each functional's own valence edge of amorphous InGaZnO₄, where that layer comes nearest to the bare defect, though a lone interstitial inside that layer counts from the edge at its own place. A built-in field makes that edge vary with depth, which moves any energy that changes the charge. A binding energy is what it takes to remove the passivant, and a reaction energy is negative where passivation gives energy off. An energy at an edge or at mid-gap has the Fermi level there in amorphous InGaZnO₄, and each defect in its lowest held charge. Atoms keep their numbers in the clean stack, added ones follow those, and z runs across the layers. Each near atom is at its periodic image nearest the defect, so a bond may cross the cell's edge. An IAO charge is an atom's charge in our DFT code's intrinsic atomic orbitals.", "band_edges_eV": {"HSE06": {"amorphous InGaZnO₄": {"valence": 0.0, "conduction": 2.62}, "amorphous Al₂O₃": {"valence": 0.2, "conduction": 5.64}}, "HISS": {"amorphous InGaZnO₄": {"valence": 0.0, "conduction": 3.55}, "amorphous Al₂O₃": {"valence": 0.14, "conduction": 6.64}}, "TASK": {"amorphous InGaZnO₄": {"valence": 0.0, "conduction": 2.47}, "amorphous Al₂O₃": {"valence": 0.1, "conduction": 6.22}}, "r²SCAN": {"amorphous InGaZnO₄": {"valence": 0.0, "conduction": 1.51}, "amorphous Al₂O₃": {"valence": 0.17, "conduction": 4.55}}}, "binding_energy_eV": {"against a free F atom": {"with both in charge +1": {"HSE06": 7.42, "HISS": 7.69, "r²SCAN": 7.67}, "at the valence edge": {"HSE06": 2.59, "HISS": 2.21, "r²SCAN": 3.81}, "at mid-gap": {"HSE06": 3.91, "HISS": 3.98, "r²SCAN": 4.57}, "at the conduction edge": {"HSE06": 5.22, "HISS": 5.76, "r²SCAN": 5.32}}, "against interstitial F, as found at one place 4.2 Å into the amorphous Al₂O₃": {"at the valence edge, where HSE06 gives that the charge −1": {"HSE06": 1.59, "r²SCAN": 1.58}, "at mid-gap, where HSE06 gives that the charge −1": {"HSE06": 1.59, "r²SCAN": 1.58}, "at the conduction edge, where HSE06 gives that the charge −1": {"HSE06": 1.59, "r²SCAN": 1.58}}}, "reaction_energy_at_mid-gap_eV": {"exchanging atoms with F₂ molecules": {"HSE06": -3.13, "HISS": -3.34, "r²SCAN": -3.71}, "from HF, giving off 1/2 H₂": {"HSE06": -0.22, "HISS": -0.3, "r²SCAN": -0.9}}, "effect on the gap of amorphous InGaZnO₄": {"bare, it has the charge +2 across the gap, as a fixed charge or an ionised donor; with the passivant, it has the charge +1 across the gap, as a fixed charge or an ionised donor": ["HSE06", "HISS", "r²SCAN"]}, "lowest_held_charges_as_the_Fermi_level_rises_through_that_gap": {"bare": {"HSE06": ["+2"], "HISS": ["+2"], "TASK": ["+2"], "r²SCAN": ["+2"]}, "passivated": {"HSE06": ["+1"], "HISS": ["+1"], "r²SCAN": ["+1"]}}, "charge_transition_levels_eV": {"bare": {"+2/+1, which are never the lowest together in HSE06": {"HSE06": 4.83, "HISS": 5.49, "TASK": 4.2, "r²SCAN": 3.86}, "+2/0": {"HSE06": 3.85, "HISS": 4.53, "TASK": 3.24, "r²SCAN": 2.96}, "+1/0, which are never the lowest together in HSE06": {"HSE06": 2.88, "HISS": 3.57, "TASK": 2.27, "r²SCAN": 2.06}}, "passivated": "No deep level was found."}, "agreement_of_the_functionals": {"spread_of_the_binding_energy_at_mid-gap": "0.66 eV, or 17% of HSE06's binding energy", "all_give_the_reaction_with_the_elements_one_sign": true, "all_give_one_effect_on_the_gap": true}, "bare_at_mid-gap_in_HSE06": [{"charge": "+2", "net_spin_moment_mu_B": 0, "atoms": [{"atom": "Al160", "bonds_angstrom": {"O244": 1.774, "O89": 1.788, "O194": 1.788, "O97": 1.849}, "bond_angles_degrees": [92.7, 92.8, 105.6, 112.4, 119.3, 131.1], "iao_charge": 1.37, "iao_charge_in_the_clean_stack": 1.34}, {"atom": "Al166", "bonds_angstrom": {"O209": 1.701, "O139": 1.724, "O208": 1.763, "O108": 1.91}, "bond_angles_degrees": [87.8, 100.0, 111.9, 112.9, 120.6, 121.5], "iao_charge": 1.35, "iao_charge_in_the_clean_stack": 1.33}, {"atom": "In22", "bonds_angstrom": {"O231": 2.038, "O203": 2.063, "O131": 2.137, "O64": 2.166, "O77": 2.243}, "iao_charge": 1.24, "iao_charge_in_the_clean_stack": 1.23}, {"atom": "O65", "bonds_angstrom": {"Ga19": 1.821, "Zn46": 1.867, "In35": 2.245}, "bond_angles_degrees": [105.9, 126.1, 127.9], "iao_charge": -0.98, "iao_charge_in_the_clean_stack": -0.95}, {"atom": "In39", "bonds_angstrom": {"O218": 2.061, "O102": 2.063, "O70": 2.092, "O261": 2.225, "O117": 2.325}, "iao_charge": 1.25, "iao_charge_in_the_clean_stack": 1.25}, {"atom": "O72", "bonds_angstrom": {"Ga1": 1.837, "Ga2": 1.875, "In21": 2.373}, "bond_angles_degrees": [111.2, 116.5, 117.4], "iao_charge": -0.8, "iao_charge_in_the_clean_stack": -0.8}, {"atom": "Zn46", "bonds_angstrom": {"O65": 1.867, "O114": 1.878, "O136": 2.078}, "bond_angles_degrees": [87.9, 122.4, 138.5], "iao_charge": 1.53, "iao_charge_in_the_clean_stack": 1.54}, {"atom": "O92", "bonds_angstrom": {"Al187": 1.762, "Al143": 1.888, "Ga9": 1.985}, "bond_angles_degrees": [93.2, 123.1, 132.2], "iao_charge": -0.88, "iao_charge_in_the_clean_stack": -0.93}], "distances_across_the_defect_angstrom": {"Al160–Al166": 5.33}, "new_bonds_angstrom": {"In21–O72": 2.37, "In39–O117": 2.33, "O86–Al185": 2.0, "O97–Al160": 1.85, "O108–Al166": 1.91, "Al146–O213": 2.24, "Al165–O269": 1.93, "Al187–O249": 1.87}, "broken_bonds_angstrom": {"In22–O65": 2.9, "In39–O72": 3.14, "Zn46–O92": 2.82, "O97–Al187": 2.97, "Al162–O269": 2.8, "Al165–O222": 2.57}, "largest_move_of_a_host_atom_angstrom": {"within 5 Å": 1.24, "beyond": 0.67}, "included_correction_for_periodic_images_eV": 0.33}], "passivated_in_HSE06": [{"charge": "+1", "net_spin_moment_mu_B": 0, "atoms": [{"atom": "F271", "bonds_angstrom": {"Al160": 1.785, "Al166": 1.845}, "bond_angles_degrees": [146.2], "iao_charge": -0.48}, {"atom": "O82", "bonds_angstrom": {"Al172": 1.882, "Al153": 1.969, "Al171": 2.007, "Al176": 2.137}, "bond_angles_degrees": [86.8, 91.0, 92.4, 93.0, 95.5, 176.6], "iao_charge": -0.87, "iao_charge_in_the_clean_stack": -0.87}, {"atom": "Al149", "bonds_angstrom": {"O105": 1.732, "O204": 1.755, "O130": 1.769, "O134": 1.787}, "bond_angles_degrees": [90.8, 98.7, 108.3, 116.4, 118.1, 122.5], "iao_charge": 1.31, "iao_charge_in_the_clean_stack": 1.29}], "new_bonds_angstrom": {"O82–Al176": 2.14, "Al160–F271": 1.79, "Al166–F271": 1.85}, "broken_bonds_angstrom": {"O82–Al149": 2.59}, "largest_move_of_a_host_atom_angstrom": {"within 5 Å": 0.17, "beyond": 0.27}, "included_correction_for_periodic_images_eV": 0.09, "near_atoms_angstrom": {"F271": [0.0, 0.0, 0.0], "Al160": [1.6, -0.78, 0.17], "Al166": [-0.95, 1.58, 0.08], "O194": [2.47, 0.67, 0.61], "O139": [-1.44, 1.66, -1.55], "O135": [0.55, 0.63, 2.58], "O255": [-0.71, -1.89, -1.86], "O208": [0.33, 2.65, 0.68], "Al181": [1.5, 1.74, 1.66], "O89": [1.57, -1.9, 1.52], "O244": [2.09, -1.66, -1.25], "O209": [-2.24, 1.52, 1.21], "Al151": [-0.23, 1.27, -2.86], "O236": [1.1, 2.27, -2.08], "O217": [0.88, -0.12, -3.18], "O118": [-1.02, -3.0, 1.1], "Al191": [-0.95, -3.18, -0.66], "Al176": [-3.96, -2.19, -5.07], "Al153": [-2.59, -1.46, -7.43], "O82": [-4.38, -2.24, -7.16], "Al171": [4.76, -2.94, -6.88], "Al172": [-3.69, -3.97, -7.44], "O134": [4.4, -2.63, -8.7], "O204": [-4.07, -3.88, -9.2], "O105": [-4.45, -0.92, -9.88], "Al149": [-5.08, -2.51, -9.64], "O130": [-5.15, -2.78, -11.38]}}], "higher_forms_with_the_passivant": {"charge +1": {"HSE06": [{"eV_higher": 0.08, "net_spin_moment_mu_B": 0, "new_bonds_angstrom": {"O82–Al176": 2.12, "O86–Al185": 1.99, "O108–Al166": 1.94, "Al160–F271": 1.69, "Al187–O249": 2.19}, "broken_bonds_angstrom": {"O82–Al149": 2.61}}], "r²SCAN": [{"eV_higher": 0.13, "net_spin_moment_mu_B": 0, "new_bonds_angstrom": {"O82–Al176": 2.17, "O86–Al185": 2.01, "O108–Al166": 1.94, "Al160–F271": 1.69, "Al187–O249": 2.2}, "broken_bonds_angstrom": {"O82–Al149": 2.58}}, {"eV_higher": 0.79, "net_spin_moment_mu_B": 0, "new_bonds_angstrom": {"Ga9–O96": 2.1, "In39–O117": 2.3, "Al160–O222": 2.02, "Al166–F271": 1.7}, "broken_bonds_angstrom": {"Ga9–O97": 2.7, "In22–O65": 2.83, "In39–O72": 3.13, "Al165–O222": 2.67}}]}}, "charges_tried_and_not_held_with_the_passivant": {"HSE06": {"0": "an electron lay in the stack's own empty states, wholly or in part"}, "r²SCAN": {"0": "an electron lay in the stack's own empty states, wholly or in part", "−1": "an electron lay in the stack's own empty states, wholly or in part"}}, "run_times": ["r²SCAN relaxation in our DFT code, 40 runs (269 to 271 atoms): 67 to 615 s each on 16 vCPUs (AMD EPYC, Intel Xeon).", "search of the defect's forms with the learned potential PET-MAD, 6 runs (269 to 271 atoms): 177 to 638 s each on 16 vCPUs (AMD EPYC, Intel Xeon).", "r²SCAN single point with a search for lower states in our DFT code, 6 runs (269 to 271 atoms): 120 to 234 s each on 16 vCPUs (AMD EPYC, Intel Xeon).", "r²SCAN rough single points on the proposed forms in our DFT code, 12 runs (269 to 271 atoms): 30 to 197 s each on 16 vCPUs (AMD EPYC, Intel Xeon).", "relaxations with a learned potential, and not DFT, 10 runs (269 to 271 atoms): 7 to 18 s each on one shared H100.", "HSE06 relaxation in our DFT code (270 atoms): 19 s on one H200.", "HSE06 single point with a search for lower states in our DFT code, 4 runs (269 to 270 atoms): 35 to 40 s each on one H200.", "HSE06 relaxation in our DFT code, 5 runs (269 to 271 atoms): 197 to 789 s each on 16 vCPUs (AMD EPYC, Intel Xeon 6975P-C).", "HSE06 relaxation in our DFT code, 5 runs (269 to 270 atoms): 640 to 1,607 s each on 32 vCPUs (AMD EPYC, Intel Xeon).", "HISS single point with a search for lower states in our DFT code, 3 runs (269 atoms): 51 to 60 s each on one H200.", "HISS single point with a search for lower states in our DFT code (270 atoms): 63 s on one H100.", "TASK single point with a search for lower states in our DFT code, 4 runs (269 to 270 atoms): 129 to 254 s each on 16 vCPUs (AMD EPYC).", "HSE06 single point with a search for lower states in our DFT code, 2 runs (270 to 271 atoms): 622 to 1,703 s each on 32 vCPUs (AMD EPYC, AMD EPYC 9755).", "HISS single point with a search for lower states in our DFT code (270 atoms): 1,133 s on 32 vCPUs (Intel Xeon)."]}